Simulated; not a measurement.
{"material": "amorphous Si₇₈H₁₆N₆ at 2.285 g/cm³", "family": "covalent amorphous films", "design": {"base": "Si", "second": "N", "second_percent": 6, "third": "H", "third_percent": 16, "fourth": null, "fourth_percent": 0, "packing": 99}, "nominal_atomic_percent": {"H": 16.0, "N": 6.0, "Si": 78.0}, "method": "One cell of this glass, which learned potentials quenched from the melt and DFT then relaxed. One cell's values scatter about the glass's. Springs hindered gas molecules from forming while it was hot, and where there is Si they also hinder any O from bonding to C or H. The density is an input. So fast a quench leaves far more dangling bonds than a real film has, and the composition may really crystallise or unmix. VASP then calculated the cells in r²SCAN+rVV10 at one k-point, without spin. A learned potential proposes how the ions follow a strain or a field, and directions in which it slides are pinned. That can leave one cell's modulus a fifth too high. The moduli are Voigt's averages, an upper bound. Neighbours are counted within 0.4 Å of the sum of their covalent radii but not across four-membered rings, and their means are over the atoms other than hydrogen. The mean bond length averages each kind of bond's median, and leaves out bonds to hydrogen. The formation energy is from the elements' crystals and molecules, with no correction. The electrons' responses are plain r²SCAN's. The spectrum is of independent electrons on a finer mesh, with the empty bands raised by HSE06's shift. The index is at 633 nm, from ε∞ in a finite field, with that spectrum's dispersion.", "check_against_measurements": {"summary": "Against measurements on deposited films, at their measured densities, this method's mean error, and its root-mean-square error in a change, were: Young's modulus 15% high and 31% (9 cases, and 4 with no value); index 31% high and 76% (10 cases, and 7 with no value); dielectric constant κ 4% low and 23% (13 cases, and 1 with no value). Over amorphous materials of all sorts, they were 1% high and 2% for 50 bond lengths, and 1% high and 13% for 53 coordination numbers. The index did no better than predicting no change. No formation energy or thermal conductivity was compared.", "properties": {"Young's modulus": {"bar": "missed, with an error in a change of 31%, against a bar of 22% and 143% for predicting no change", "least_change_taken_as_resolved": "37%"}, "dielectric constant κ": {"bar": "missed, with an error in a change of 23%, against a bar of 15% and 40% for predicting no change", "least_change_taken_as_resolved": "27%"}, "mean bond length": {"bar": "missed, with an error in a change of 2.7% among films, against a bar of 2% and 22% for predicting no change", "least_change_taken_as_resolved": "4%"}, "mean coordination number": {"bar": "missed, with an error in a change of 13% (15% among films), against a bar of 10% and 69% for predicting no change", "least_change_taken_as_resolved": "17%"}}, "failed": {"refractive index": "an error in a change of 76%, against a bar of 3.5% and 18% for predicting no change"}}, "atoms_in_the_cell": {"H": 17, "N": 7, "Si": 86}, "density_g_per_cm3": 2.285, "youngs_modulus_gpa": 98.888, "mean_coordination": 3.925, "mean_bond_length_angstrom": 2.278, "formation_energy_ev_per_atom": 0.13, "pressure_gpa": 2.479, "bulk_modulus_gpa": 71.384, "shear_modulus_gpa": 38.959, "failures": [], "structure_from_the_learned_potential": {"cubic_cell_side_angstrom": 12.252, "positions_angstrom": {"H": [[2.859, 10.701, 4.078], [1.029, 2.231, 1.133], [1.648, 9.555, 10.233], [11.825, 11.866, 10.985], [0.284, 9.854, 11.916], [11.176, 10.24, 2.709], [3.065, 0.529, 2.013], [0.548, 7.48, 1.02], [4.26, 2.771, 1.485], [3.005, 8.223, 4.964], [1.611, 9.291, 1.275], [11.856, 0.57, 2.195], [1.274, 9.424, 5.269], [11.39, 1.433, 0.29], [1.275, 11.886, 0.657], [2.24, 1.37, 11.586], [3.555, 10.186, 2.263]], "N": [[6.306, 2.124, 2.892], [3.68, 0.679, 2.804], [10.461, 0.068, 6.454], [11.905, 7.909, 1.245], [11.233, 7.842, 10.863], [3.191, 11.287, 11.178], [0.436, 12.022, 10.476]], "Si": [[0.709, 4.075, 3.536], [10.538, 2.48, 11.915], [7.691, 8.646, 0.521], [6.135, 5.369, 8.539], [4.789, 11.915, 11.494], [9.86, 5.645, 1.897], [5.896, 7.623, 8.94], [4.506, 7.8, 0.794], [5.003, 1.564, 10.177], [0.849, 4.06, 7.074], [8.268, 10.084, 10.114], [11.03, 3.189, 6.43], [3.09, 9.872, 10.12], [6.915, 4.456, 10.497], [2.475, 7.312, 9.174], [11.209, 7.321, 2.748], [9.386, 10.142, 12.238], [8.21, 11.92, 1.015], [10.748, 8.066, 9.192], [4.503, 8.13, 7.129], [11.721, 6.144, 10.936], [4.358, 0.969, 8.03], [5.629, 11.398, 7.376], [8.324, 1.403, 8.293], [11.001, 0.866, 3.373], [3.356, 12.078, 4.286], [8.259, 6.406, 0.387], [11.226, 2.795, 9.721], [2.879, 8.922, 1.923], [2.285, 12.177, 7.653], [11.548, 9.976, 7.83], [10.667, 1.282, 7.788], [5.563, 11.884, 5.078], [9.899, 6.868, 5.575], [8.828, 0.112, 3.238], [4.436, 5.553, 1.267], [1.078, 3.711, 1.258], [7.067, 1.324, 4.274], [7.254, 2.453, 6.439], [1.191, 3.567, 9.38], [7.839, 11.4, 8.217], [8.667, 5.947, 10.392], [1.652, 5.66, 10.51], [6.502, 4.835, 0.541], [6.353, 6.833, 3.87], [10.494, 4.987, 9.358], [7.268, 2.2, 10.245], [0.484, 7.829, 8.038], [12.123, 9.857, 5.51], [3.405, 3.323, 10.22], [7.372, 3.027, 1.821], [0.201, 12.042, 8.752], [5.951, 11.156, 1.085], [9.454, 10.825, 6.666], [4.567, 2.166, 2.804], [10.653, 9.291, 3.77], [8.727, 10.395, 4.451], [11.296, 4.577, 0.434], [6.339, 8.225, 5.742], [7.651, 4.709, 6.836], [8.329, 7.947, 9.074], [4.066, 3.537, 4.642], [6.261, 9.953, 11.247], [8.481, 8.314, 6.751], [10.915, 3.071, 4.076], [8.955, 4.036, 3.253], [6.452, 9.929, 4.214], [3.649, 10.196, 7.84], [6.206, 8.653, 2.259], [1.775, 12.218, 11.551], [11.78, 12.148, 5.301], [0.893, 6.291, 6.373], [4.945, 2.793, 6.7], [1.921, 3.094, 5.264], [4.343, 5.687, 3.615], [2.73, 7.422, 3.738], [8.089, 5.603, 4.719], [0.671, 6.357, 4.04], [4.112, 4.41, 8.173], [2.828, 4.557, 12.175], [4.639, 8.29, 10.781], [8.332, 1.767, 0.038], [3.12, 6.266, 7.174], [9.922, 5.111, 7.137], [11.422, 8.929, 12.193], [1.687, 0.799, 5.597]]}}, "structure_relaxed_by_dft": {"cubic_cell_side_angstrom": 12.252, "positions_angstrom": {"H": [[3.053, 10.618, 3.733], [1.085, 2.313, 0.922], [1.63, 9.609, 10.358], [11.901, 12.064, 11.082], [0.363, 9.869, 12.057], [11.409, 10.112, 3.018], [3.205, 0.485, 1.897], [0.451, 7.61, 1.189], [4.264, 2.847, 1.451], [2.9, 8.306, 4.672], [1.862, 7.717, 0.519], [11.894, 0.505, 2.208], [1.328, 9.34, 5.519], [11.364, 1.523, 0.462], [1.347, 11.957, 0.718], [2.407, 1.42, 11.694], [2.145, 9.86, 1.633]], "N": [[6.325, 2.11, 2.842], [3.684, 0.736, 2.755], [10.56, 0.103, 6.487], [11.765, 7.981, 1.353], [11.248, 7.942, 10.902], [3.25, 11.331, 11.194], [0.515, 12.152, 10.55]], "Si": [[0.725, 3.984, 3.468], [10.58, 2.549, 11.972], [7.751, 8.72, 0.604], [6.108, 5.418, 8.529], [4.818, 12.024, 11.515], [9.828, 5.638, 1.915], [5.835, 7.652, 8.962], [4.684, 7.892, 0.872], [5.04, 1.629, 10.113], [0.912, 3.984, 7.061], [8.313, 10.163, 10.138], [11.094, 3.109, 6.427], [3.085, 9.868, 10.188], [6.924, 4.485, 10.46], [2.229, 7.494, 8.944], [11.094, 7.306, 2.818], [9.418, 10.239, 0.0], [8.223, 12.004, 1.007], [10.689, 8.279, 9.282], [4.459, 8.16, 7.123], [11.755, 6.244, 10.966], [4.385, 1.009, 7.977], [5.661, 11.412, 7.399], [8.394, 1.453, 8.273], [11.049, 0.755, 3.405], [3.407, 12.001, 4.156], [8.27, 6.463, 0.402], [11.288, 2.804, 9.779], [2.613, 8.452, 1.588], [2.327, 12.157, 7.656], [11.446, 10.137, 8.031], [10.745, 1.301, 7.863], [5.588, 11.903, 5.085], [9.407, 6.621, 5.893], [8.847, 0.105, 3.244], [4.493, 5.614, 1.238], [1.146, 3.776, 1.174], [7.084, 1.336, 4.25], [7.301, 2.493, 6.415], [1.235, 3.638, 9.402], [7.862, 11.46, 8.237], [8.666, 5.992, 10.421], [1.667, 5.793, 10.408], [6.538, 4.859, 0.523], [6.264, 6.837, 3.886], [10.523, 4.998, 9.491], [7.311, 2.241, 10.188], [0.146, 7.769, 7.845], [12.165, 9.716, 5.792], [3.454, 3.378, 10.19], [7.392, 3.014, 1.76], [0.265, 12.135, 8.831], [5.95, 11.265, 1.103], [9.485, 10.925, 6.682], [4.585, 2.205, 2.757], [10.695, 9.234, 4.018], [8.771, 10.418, 4.501], [11.334, 4.664, 0.449], [6.316, 8.211, 5.777], [7.681, 4.783, 6.848], [8.253, 7.987, 9.174], [4.072, 3.529, 4.608], [6.347, 9.999, 11.334], [8.396, 8.43, 6.868], [10.949, 2.988, 4.059], [8.99, 3.938, 3.204], [6.503, 9.947, 4.295], [3.677, 10.199, 7.923], [6.29, 8.71, 2.36], [1.869, 0.036, 11.615], [11.849, 12.045, 5.34], [0.883, 6.203, 6.318], [4.974, 2.858, 6.683], [1.934, 2.994, 5.22], [4.269, 5.656, 3.584], [2.581, 7.297, 3.621], [7.918, 5.433, 4.583], [0.56, 6.239, 4.018], [4.086, 4.474, 8.118], [2.884, 4.709, 12.085], [4.726, 8.387, 10.863], [8.369, 1.806, 12.227], [3.084, 6.301, 7.086], [10.017, 4.935, 7.273], [11.427, 9.013, 0.019], [1.75, 0.671, 5.547]]}}, "run_times": ["melt and quenches on learned NEPs in LAMMPS, and an anneal on PET-MAD-S 1.6, 6 runs (110 to 117 atoms): 2,307 to 2,559 s each on 4 vCPUs (Intel Xeon).", "r²SCAN+rVV10 relaxation in VASP, 6 runs (110 to 117 atoms): 421 to 1,848 s each on 16 vCPUs (AMD EPYC).", "r²SCAN response to a field in VASP, 2 runs (110 to 117 atoms): 1,218 to 2,820 s each on 16 vCPUs (AMD EPYC, Intel Xeon).", "r²SCAN+rVV10 force constants in VASP, 2 runs (110 to 117 atoms): 552 to 840 s each on 16 vCPUs (AMD EPYC, Intel Xeon).", "r²SCAN+rVV10 elastic constants in VASP, 6 runs (110 to 117 atoms): 909 to 1,994 s each on 16 vCPUs (AMD EPYC, Intel Xeon).", "HSE06 levels in VASP, 4 runs (110 to 117 atoms): 107 to 155 s each on 16 vCPUs (AMD EPYC, Intel Xeon).", "r²SCAN optical spectrum in VASP, 4 runs (110 to 117 atoms): 605 to 855 s each on 16 vCPUs (AMD EPYC).", "r²SCAN response to a field in VASP, with no result, 2 runs: 103 to 109 s each on 16 vCPUs (AMD EPYC)."]}